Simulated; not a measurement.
{"formula": "RbTl2NbO4", "space_group": "Pmn2_1", "property": "relaxed structure and formation energy", "method": {"name": "r²SCAN+rVV10", "program": "our DFT code", "known_error": "On layered crystals in our tests, it missed measured formation enthalpies by 0.08 eV per atom and volumes by 1.9% on average. Its competing phases and elements may have used any of our builds. Put on one zero, their energies agreed within 0.13 meV per atom in nine of ten, but about one magnetic run in fifty ended in another state."}, "notes": ["The values with spin–orbit coupling rest on a further run, with no atom moved. All the others leave it out. In our tests on six compounds, our DFT code and VASP differed by 0.01 eV per atom on average in the coupling's effect on the formation energy.", "The hull is built from a list of measured and predicted phases of these elements, in the same method. Most of those were relaxed by a learned potential and then loosely by DFT, which in a few left the potential's cell as it was.", "In our tests the cohesive energies of 22 transition metals missed by 0.4 eV per atom on average, and a compound carries its elements' errors in proportion.", "Without spin–orbit coupling, which lowers free atoms of Tl, Pb, Bi and Po, the cohesive energy is too high.", "A label such as O1 counts that element's sites, in the structure's order.", "The formation energy is relative to bcc Rb, hcp Tl, bcc Nb and O₂ molecules.", "Our list of phases has no other structure of this formula, so none was compared.", "The gap in r²SCAN+rVV10 is typically 20 to 30% too narrow, by our tests."], "caution": "Some of these results are doubtful; see the notes after them.", "values": {"formation_energy_eV_per_atom": -1.923, "energy_above_hull_meV_per_atom": 60, "cohesive_energy_eV_per_atom": 4.89, "band_gap_eV": 2.28, "gap_is_direct": false, "least_direct_gap_eV": 2.39, "density_g_per_cm3": 6.19, "volume_Å3_per_atom": 21.82, "magnetic_order": "none", "formation_energy_with_spin_orbit_eV_per_atom": -1.888, "band_gap_with_spin_orbit_eV": 2.19, "least_direct_gap_with_spin_orbit_eV": 2.3, "dimensions_of_bonding": 2, "is_polar": true, "nearest_neighbours_Å": {"Nb–O": 1.84, "Tl–O": 2.4, "Rb–O": 2.75}, "neighbours": {"Rb": "7 O (5 at 2.75 to 3.01 and 2 at 3.46 Å)", "Tl": "3 O (1 at 2.40, 1 at 2.52 and 1 at 2.58 Å) [distorted TlO₃ trigonal pyramid]", "Nb": "4 O (2 at 1.84, 1 at 1.86 and 1 at 1.88 Å) [NbO₄ tetrahedron, angles 107 to 113°]", "O1": "1 Nb at 1.88 Å, 2 Tl at 2.52 Å and 2 Rb at 2.93 and 3.01 Å", "O2": "1 Nb at 1.86 Å, 2 Tl at 2.58 Å and 1 Rb at 2.87 Å", "O3": "1 Nb at 1.84 Å, 1 Tl at 2.40 Å (Nb–O–Tl 136°) and 2 Rb at 2.75 and 3.46 Å"}, "shortest_distances_of_other_pairs_Å": {"Rb–Nb": 3.49, "Tl–Tl": 3.73, "Tl–Nb": 3.85, "Rb–Tl": 3.88}, "lowest_mixture_of_other_formulas": [{"formula": "RbNbO3", "space_group": "Amm2", "share_of_atoms": 0.625, "formation_energy_eV_per_atom": -2.765}, {"formula": "Tl2O", "space_group": "R-3m", "share_of_atoms": 0.375, "formation_energy_eV_per_atom": -0.68, "structure_is_from": "the Materials Project"}], "energy_above_that_mixture_meV_per_atom": 60}, "structure": {"cell": {"a": 8.046, "b": 7.297, "c": 5.946}, "sites": [["Rb", "2a", 0, 0.1729, 0], ["Tl", "4b", 0.2324, 0.6531, 0.0019], ["Nb", "2a", 0, 0.91, 0.4897], ["O", "2a", 0, 0.1674, 0.4933], ["O", "2a", 0, 0.8207, 0.7833], ["O", "4b", 0.1835, 0.8381, 0.3282]], "relaxed_in": "r²SCAN+rVV10", "before_relaxation": {"source": "a calculated one from the Alexandria database", "space_group": "Pmn2_1", "cell": {"a": 8.333, "b": 8.166, "c": 6.045}, "sites": [["Rb", "2a", 0, 0.1434, 0], ["Tl", "4b", 0.2475, 0.6839, 0.0018], ["Nb", "2a", 0, 0.8742, 0.5086], ["O", "2a", 0, 0.1057, 0.4858], ["O", "2a", 0, 0.819, 0.815], ["O", "4b", 0.1834, 0.7928, 0.3684]]}}, "notes_on_the_results": {"notes": ["DFT reaches this structure both by itself and after a learned potential has taken the relaxation's first steps. No distortion of lower symmetry was looked for, except any that an order of spins or orbitals brings, so the crystal may be unstable against one.", "The crystal's relaxation moved far from the starting structure.", "Through its 3 O, Tl shares corners with 2 Tl (Tl–O–Tl 93 to 117°) and 3 Nb. Through its 4 O, Nb shares corners with 6 Tl. That count leaves out Rb.", "The strongest bonds, judged by their lengths, form layers, and the shortest contact between those is Tl–Tl at 3.73 Å.", "No moments survive from a start with parallel spins.", "The band gap is indirect, from the zone-boundary point k = (0, 0.5, 0) to a point near k = (0, 0.5, 0.2). At their nearest, the two edges' k-points lie 0.22 Å⁻¹ apart. The least direct gap lies at a point near k = (0, 0.5, 0.13). Here k is in the reciprocal axes of the conventional cell."]}, "run_times": {"relaxation_and_ground_state": ["The learned potential PET-MAD, first guess at the structure, which DFT may not use (16 atoms): 10 s on 4 vCPUs (AMD EPYC).", "Our DFT code, r²SCAN+rVV10 single point, 3 runs (16 atoms, 24 k-points): from 13 s to 46 s (spin-polarised) on 4 vCPUs (Intel Xeon), summing to 94 s.", "Our DFT code, r²SCAN+rVV10 single point (16 atoms, 120 k-points): 10 s on 16 vCPUs (Intel Xeon).", "Our DFT code, r²SCAN+rVV10 relaxation, 2 runs (16 atoms, 24 k-points): 8 s (2 steps) and 15 s (8 steps) on 16 vCPUs (Intel Xeon).", "Our DFT code, r²SCAN+rVV10 relaxation (16 atoms, 16 k-points, 8 steps): 34 s on 4 vCPUs (Intel Xeon).", "Our DFT code, r²SCAN+rVV10 single point with band energies (16 atoms, 36 k-points, bands at 55 k-points): 15 s on 16 vCPUs (Intel Xeon).", "Our DFT code, r²SCAN+rVV10 single point with band energies (16 atoms, 36 k-points, bands at 12 k-points): 36 s on 4 vCPUs (Intel Xeon).", "Our DFT code, r²SCAN+rVV10+SOC single point with band energies (16 atoms, 24 k-points, bands at 12 k-points): 20 s on 16 vCPUs (Intel Xeon).", "Together these used 30 vCPU-minutes."]}}